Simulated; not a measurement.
{"formula": "C20H26CoF8N4O10", "space_group": "P-1", "property": "surface energy and band edges", "of": {"face": "(1 1 0)", "terminations": ["H (out of C2OH), with C (out of C2OH) at 1.09 Å, 2 H (out of FH2) at 1.42 Å, HN (out of H2N) at 1.68 Å, CH (out of COH) at 1.91 Å, C at 2.03 Å, OH (out of OFH) at 2.23 Å, CN at 2.44 Å, half a plane of H at 2.72 Å and CF at 2.94 Å beneath it as cut", "half a plane of H, with F (out of OFH) at 0.52 Å, O (out of COH) at 0.90 Å, H (out of H2N) at 1.04 Å, F (out of FH2) at 1.26 Å, COH (out of C2OH) at 1.59 Å, O at 1.90 Å, CoC2 at 2.15 Å, O at 2.40 Å, C2O (out of C2OH) at 2.67 Å and FH2 at 2.99 Å beneath it as cut"]}, "method": {"name": "r²SCAN+rVV10 on a slab, with HSE06 for the band edges that are marked so", "program": "dft", "known_error": "Magnets with a gap are untested, and on ten faces of other crystals ionisation energies were on average 0.8 eV too low in r²SCAN and 0.4 eV off in HSE06, and up to 1.7 and 1.1 too low."}, "notes": ["The slab was started in the crystal's magnetic order, and no other was tried at the face.", "The band edges are the crystal's own, and leave out the face's states in the gap, which either side may hold.", "Layers, chains or molecules can stay where the learned potential left them, with forces under the limit, so the outer atoms' moves are unsure.", "The moments are sizes, for each element's outermost atoms, however deep those lie. Each is within a sphere whose radius is about 0.4 of its atom's shortest bond, so a change in that bond at the face changes the value by that alone.", "The cut isn't flat, but goes round some atoms.", "The slab's two sides differ, so its energy and stress are their means, and any pair of numbers is in the order of the terminations.", "The slab's atoms weren't shaken in DFT, so any distortion that orders the orbitals at the face may have been missed. In our tests with a U on six faces whose ions have a choice of orbitals, shaking lowered two surface energies, by 12 and 23%.", "The slab is bare and stoichiometric. A learned potential (PET-OMat) chose its cut and starting positions, from which r²SCAN+rVV10 relaxed it, with its middle held. A reconstruction may have been missed.", "The remaining notes are on the crystal's structure and ground state.", "Without a U, the gap in r²SCAN+rVV10 of a compound with moments on an open d shell can be several times too narrow.", "r²SCAN+rVV10 can choose the wrong magnetic order, or give one to a crystal that really has none."], "caution": "Some of these results are doubtful; see the notes after them.", "structure": {"cell": {"a": 8.881, "b": 9.209, "c": 9.534, "alpha": 68.44, "beta": 88.07, "gamma": 66.04}, "sites": [["N", "2i", 0.4098, 0.4463, 0.3224], ["N", "2i", 0.4574, 0.2902, 0.5635], ["H", "2i", 0.1915, 0.6638, 0.3215], ["H", "2i", 0.253, 0.4611, 0.6335], ["H", "2i", 0.267, 1.0259, 0.9658], ["H", "2i", 0.2651, 0.8861, 0.9051], ["H", "2i", 0.311, 0.5775, 0.0938], ["H", "2i", 0.3332, 0.8814, 0.2751], ["H", "2i", 0.3795, 0.7977, 0.5906], ["H", "2i", 0.3804, 0.0194, 0.7004], ["H", "2i", 0.4347, 0.1124, 0.167], ["H", "2i", 0.4239, 0.0605, 0.3633], ["H", "2i", 0.5037, 0.3887, 0.1384], ["H", "2i", 0.4985, 0.418, 0.8601], ["H", "2i", 0.4763, 0.1921, 0.7974], ["Co", "1a", 0, 0, 0], ["C", "2i", 0.0029, 0.9234, 0.5713], ["C", "2i", 0.0135, 0.4954, 0.9209], ["C", "2i", 0.0687, 0.9244, 0.719], ["C", "2i", 0.0786, 0.3092, 0.925], ["C", "2i", 0.2874, 0.5385, 0.3882], ["C", "2i", 0.3174, 0.4395, 0.5402], ["C", "2i", 0.4327, 0.5028, 0.1621], ["C", "2i", 0.4646, 0.8539, 0.2892], ["C", "2i", 0.488, 0.011, 0.2799], ["C", "2i", 0.4887, 0.7032, 0.5698], ["O", "2i", 0.0322, 0.743, 0.0733], ["O", "2i", 0.0401, 0.9938, 0.2177], ["O", "2i", 0.2226, 0.85, 0.7543], ["O", "2i", 0.2313, 0.2325, 0.9283], ["O", "2i", 0.2531, 0.9175, 0.9949], ["F", "2i", 0.1021, 0.7768, 0.5512], ["F", "2i", 0.1344, 0.4009, 0.1718], ["F", "2i", 0.1225, 0.5639, 0.8633], ["F", "2i", 0.1528, 0.0699, 0.4236]], "relaxed_in": "r²SCAN+rVV10", "starting_structure": "a measured one from the Crystallography Open Database", "slab": {"atoms": 207, "thickness_A": 22.1, "surface_cell": {"a": 9.53, "b": 9.86, "gamma": 108.2}}}, "values": {"mean_surface_energy_J_per_m2": null, "ionisation_energy_eV": [3.97, 4.72], "electron_affinity_eV": [2.07, 2.83], "ionisation_energy_hse06_eV": [5.49, 6.22], "electron_affinity_hse06_eV": [0.7, 1.43], "empty_surface_states_below_conduction_bottom_eV": 0.42, "mean_tensile_surface_stress_averaged_over_directions_N_per_m": 0.1, "outer_atoms_move_out_from_slab_middle_A": [{"H": -0.46}, {"H": 0.08}], "moment_within_spheres_of_topmost_atoms_μB": [{"Co": 2.59}, {"Co": 2.54}], "their_moment_within_spheres_in_the_crystal_μB": [{"Co": 2.6}, {"Co": 2.6}]}, "ground_state": {"method": "r²SCAN+rVV10", "program": "dft", "energy_above_hull_meV_per_atom": 250, "magnetic_order": "ferromagnetic", "kind_of_order_is_decided_in_this_method": false}, "notes_on_the_results": {"notes": ["Relaxed in a learned potential, the crystal would itself distort in this face's cell. That may have lowered the surface energy by up to 0.03 J/m², so it isn't given as a value. The slab's free planes may have distorted too, so its other values are less sure.", "The cut breaks 1.1 Co–O (2.10 Å) bonds per nm², besides 1.1 H···O (1.69 Å) hydrogen bonds, for the two new faces together.", "The remaining notes are on the crystal's structure and ground state.", "The magnetic order is undecided, since the lowest states are too close to rank with confidence. The spins lie 8.9 Å or more apart and hardly couple, so they would be paramagnetic at all but the lowest temperatures."]}, "run_times": {"this_property": ["The learned potential PET-OMat, first guess at the structure, which DFT may not use (69 atoms): 40 s on 4 vCPUs (AMD EPYC).", "The learned potential PET-OMat, screening and relaxations of candidate slabs, 6 runs: from 8 s (at most 96 atoms) to 21 min (at most 200 atoms, 8 faces) on 16 vCPUs (AMD EPYC), summing to 35 min.", "r²SCAN+rVV10 single point, 14 runs (spin-polarised): from 26 s (69 atoms, 3×3×3 k-mesh) to 7.8 min (207 atoms, 9 k-points, cell with vacuum) on 16 vCPUs, summing to 41 min.", "r²SCAN+rVV10 relaxation in a fixed cell, 6 runs (4 k-points, spin-polarised, cell with vacuum): from 1.8 min (138 atoms, 10 steps) to 10 min (138 atoms, 24 steps) on 16 vCPUs, summing to 38 min.", "r²SCAN+rVV10 single point with band energies, 4 runs (spin-polarised): from 35 s (69 atoms, 12 k-points, bands at 1 k-point) to 5.1 min (207 atoms, 9 k-points, bands at 14 k-points, cell with vacuum) on 16 vCPUs, summing to 14 min.", "HSE06 single point with band energies (69 atoms, 12 k-points, bands at 1 k-point, spin-polarised): 2.9 min on 32 vCPUs (Intel Xeon).", "HSE06 single point, 3 runs (138 atoms, 4 k-points, spin-polarised, cell with vacuum): 4.4 to 6.2 min each on 16 vCPUs (AMD EPYC), summing to 16 min.", "Together these used 40 vCPU-hours.", "These runs were for 3 cuts of its faces together."]}}